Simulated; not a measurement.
{"formula": "CdSiP2", "space_group": "I-42d", "property": "relaxed structure and ground state", "method": {"name": "BEEF-vdW", "program": "VASP 6.6.1", "in_general": "The crystal is relaxed with density functional theory in VASP, a plane-wave PAW code, using BEEF-vdW, a nonlocal van der Waals functional that was trained on molecules, solids and surfaces, with spin. DFT starts from a learned potential's guess (PET-MAD or PET-OMat) where that lies near the starting structure, and from the starting structure too where the guess goes far. A few collinear magnetic orders are tried wherever a moment survives, and the relaxation keeps the starting symmetry unless such an order lowers it. All this is at 0 K, for perfectly ordered crystals, without zero-point energy, spin–orbit coupling or a Hubbard U. VASP gives the energies, forces and stresses, and our own optimiser moves the atoms and the cell, with the stress corrected for the finite cutoff."}, "values": {"volume_Å3_per_atom": 21.79, "density_g_per_cm3": 3.86, "formation_energy_eV_per_atom": -0.218, "band_gap_eV": 1.58, "least_direct_gap_eV": 1.58, "magnetic_order": "none"}, "structure": {"cell": {"a": 5.756, "c": 10.521}, "sites": [["Cd", "4a", 0, 0, 0], ["Si", "4b", 0, 0, 0.5], ["P", "8d", 0.2986, 0.25, 0.125]], "relaxed_in": "BEEF-vdW", "starting_structure": "a calculated one from the Open Quantum Materials Database", "before_relaxation": {"space_group": "I-42d", "cell": {"a": 5.714, "c": 10.494}, "sites": [["Cd", "4a", 0, 0, 0], ["Si", "4b", 0, 0, 0.5], ["P", "8d", 0.296, 0.25, 0.125]]}}, "notes_on_the_results": {"notes": ["Relaxed CdSiP₂: space group I-42d, 8 atoms in the primitive cell, 21.79 Å³ per atom, 3.86 g/cm³", "Neighbours: Cd has 4 P at 2.60 Å [CdP₄ tetrahedron, angles 105 to 119°]. Si has 4 P at 2.27 Å [SiP₄ tetrahedron]. P has 2 Si at 2.27 Å (119° apart) and 2 Cd at 2.60 Å. The shortest Cd–Cd distance is 3.90 Å, Cd–Si 3.90 Å and Si–Si 3.90 Å.", "Formation energy: −0.218 eV per atom, from hcp Cd (space group P6_3/mmc), Si (space group Fd-3m) and black P (space group Cmce; measured enthalpies start from red P or else from white P, which lies higher).", "Magnetism: no moments survive from a start with parallel spins.", "Band gap (BEEF-vdW): 1.58 eV, direct, at Γ."]}, "run_times": {"this_calculation": ["VASP, BEEF-vdW single point, 2 runs (8 atoms): 29 s (32 k-points, spin-polarised, light settings) and 36 s (147 k-points) on 16 vCPUs (AMD EPYC).", "The learned potential PET-OMat, finite-difference Hessian to precondition DFT's relaxation (8 atoms): 8 s on 4 vCPUs (AMD EPYC).", "VASP, BEEF-vdW relaxation (8 atoms, 32 k-points, 3 steps): 62 s on 16 vCPUs (AMD EPYC).", "VASP, BEEF-vdW single point with band energies (8 atoms, 75 k-points, bands at 49 k-points): 53 s on 16 vCPUs (AMD EPYC).", "Together these used 49 vCPU-minutes."]}}